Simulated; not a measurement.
{"film": "amorphous Sc₂O₃", "guest": "Ga", "charge": "+3", "method": "Plane-wave PAW DFT in our DFT code, at Γ, in fixed periodic cells with one added atom of the guest. Many starts were proposed by a learned potential, and r²SCAN found every structure here, with a cutoff of 330 eV, coarse grids and a held total spin. Energies are single points at those structures, with a free spin and the program's search for lower electronic states, in r²SCAN, r²SCAN+rVV10 and PBEsol at 570 eV, and in HSE06 and DD-PBE0 at 510 eV. (The cutoffs are smooth, and the program's warnings quote their upper ends, 10% higher.) Another method may prefer another site, spin or path than r²SCAN's. DD-PBE0 is PBE0 with 1/ε∞ of exact exchange, here 0.23. A full shell with a wide gap was tested for a magnetic state only in r²SCAN. There is no spin–orbit coupling, and no thermal or zero-point term. A cell's highest filled and lowest empty Kohn–Sham levels are given where they lie at the guest, shifted for its images, which can put them outside the gap.", "cells": "The film is modelled by 6 periodic cells, with no surface, which were chosen from 11 for a low energy and a wide gap. First the learned potential PET-MAD-S 1.6 quenched them from the melt at a median rate of about 300 K/ps, with springs to keep hot anions from pairing. r²SCAN, in an earlier build of our DFT code, then aged each by keeping whichever of over 100 local disturbances lowered it, and r²SCAN+rVV10 relaxed it to zero stress. This record uses 1 of them. Cell 1 is left out, as its film partly crystallised during the searches.", "check_against_measurements": "This film and charge haven't been checked. In the method's main check, which it missed, singly charged ions' barriers in SiO₂ and As₂Se₃ were about a quarter too low. Six looser comparisons were from 56% too low to 31% too high, and four disputed or doubtful measurements were missed by factors of 2 to 9.", "known_errors": "Cells' barriers scatter by a median 21% of their mean. A missed chain leaves a barrier too high, and a missed site too low. Searched twice as hard from another seed, 11 barriers under 2.8 eV moved by a mean of 7% (37% at worst). Higher ones are usually too high: 11 moved by a mean of 12% (39% at worst), mostly downwards. The RPA, at r²SCAN's structures, differed from 113 full shells' barriers by a mean of 4%, and VASP's r²SCAN from 14 barriers by 1%. In cells four times as large, 9 barriers at charge +1 moved by a mean of 1.4%, and 3 other saddles weren't found again. Real films have rarer and deeper traps, and other defects, than a few small cells do.", "film_alone": {"atoms_in_a_cell": {"O": 63, "Sc": 42}, "density_g_per_cm3": 3.86, "r²SCAN_permittivity_at_Γ_as_a_median_of_three_cells": {"static": 20.17, "optical": 4.29}, "gap_at_Γ_eV": {"r²SCAN": 4.41, "r²SCAN+rVV10": 4.39, "PBEsol": 3.89, "HSE06": 5.64, "DD-PBE0": 6.2}}, "definitions": "A cell's barrier is the highest top on the lowest chain of hops found that takes the guest from its lowest site to a site at least 10 Å away, and counts from the lowest site. The search, in r²SCAN, pulled the guest from the low sites in many directions, ran elastic bands between some of them, converged the saddles that mattered, and relaxed to both sides of each. The other methods were run only at the first site and r²SCAN's one or two highest tops, so they can miss their own highest. It's that atom's own barrier, with no field and no other defect. The charge is the whole cell's, and the barrier has no correction for its images. The film's strain energy is that of its atoms as they stand, with the guest taken away, over the untouched film. Its lasting change compares the last site with the first, each emptied and relaxed. Two of the film's atoms count as bonded up to 0.33 Å over their covalent radii's sum, unless both are Si, Ge, B or P and they share two or more N, O or C neighbours. A bond is listed as broken or made only if their distance also changes by over 0.5 Å, and a metal's contacts with metals, Si or Ge aren't listed.", "this_charge's_mean_energy_over_the_stablest_at_mid-gap_eV": {"r²SCAN": 0.0, "HSE06": 0.0}, "mean_barrier_eV": {"r²SCAN": 2.77, "r²SCAN+rVV10": 2.76, "PBEsol": 2.51, "HSE06": 2.82, "DD-PBE0": 2.8}, "methods_spread_percent_of_r²SCAN's": 11, "rates": {"about": "log₁₀ of the rate a second of such a move, from each method's mean barrier, with an assumed prefactor of 10¹³ a second, no field, and the film and the charge unchanged. An error of 0.2 eV is 1.5 powers of ten at 400 °C.", "100 °C": {"r²SCAN": -24.4, "r²SCAN+rVV10": -24.3, "PBEsol": -20.9, "HSE06": -25.1, "DD-PBE0": -24.8, "r²SCAN's_slowest_and_fastest_cells": [-24.4, -24.4]}, "400 °C": {"r²SCAN": -7.7, "r²SCAN+rVV10": -7.7, "PBEsol": -5.8, "HSE06": -8.1, "DD-PBE0": -8.0, "r²SCAN's_slowest_and_fastest_cells": [-7.7, -7.7]}}, "by_cell": {"cell 2": {"search": "5 paths that a learned potential proposed, 189 pulls and 8 bands met 112 sites and 34 converged saddles, in 7,525 force calls, of which the last 3,854 gained little or nothing.", "barrier_eV": {"r²SCAN": 2.77, "r²SCAN+rVV10": 2.76, "PBEsol": 2.51, "HSE06": 2.82, "DD-PBE0": 2.8}, "r²SCAN": {"lowest_site": {"film's_bonds_changed": {"broken": {"Sc–O": 3}, "made": {"Sc–O": 2}}, "neighbours_Å": "O 1.80, O 1.84, O 1.86, O 1.92", "guest's_Bader_charge_e": 1.89, "cell's_moment_μB": 0, "film's_strain_energy_eV": 5.48, "atoms_within_3.6_Å_of_the_guest_xyz": "O -0.32 1.74 0.35; O -0.39 -0.56 -1.71; O -0.93 -0.95 1.30; O 1.68 -0.71 0.59; Sc 0.90 -0.67 2.62; Sc 0.99 0.84 -2.94; Sc -2.21 0.39 -2.32; Sc -2.43 -2.17 0.63; Sc 2.00 -2.68 0.03; O 2.64 -0.08 -2.07; Sc 1.11 3.18 0.11; Sc 3.43 0.36 -0.32; O -2.94 1.62 -0.94; O 2.76 2.07 0.51; O -0.22 0.72 3.44; O -3.26 -1.06 -0.89"}, "highest_top": {"distance_from_the_lowest_site_Å": 5.3, "film's_bonds_changed_since_then": {"broken": {"Sc–O": 6}, "made": {"Sc–O": 6}}, "neighbours_Å": "O 1.80, O 1.81, O 1.86, O 2.17, Sc 2.83", "guest's_Bader_charge_e": 1.82, "cell's_moment_μB": 0, "film's_strain_energy_eV": 6.88, "atoms_within_3.6_Å_of_the_guest_xyz": "O 1.22 1.08 -0.76; O -1.71 -0.37 0.47; O 0.98 -1.53 -0.38; O -0.85 -0.02 -2.00; Sc 1.14 -0.46 -2.28; O 1.01 -0.33 2.45; Sc -0.08 -1.96 2.04; Sc -2.68 0.98 -1.00; Sc 1.90 2.44 0.61; O -0.99 -3.08 0.53; O 0.72 2.57 2.22; Sc -2.64 -2.27 -0.40; O -2.07 2.80 -0.71"}, "hops": [{"top_eV": 1.4, "neighbours_at_the_top_Å": "O 1.75, O 1.82, O 1.82, O 2.47", "next_site_eV": 0.7, "neighbours_there_Å": "O 1.81, O 1.87, O 1.93, O 1.93, O 2.14", "guest_moves_Å": 2.3, "film's_largest_move_Å": 1.7, "lesser_sites_passed": 4}, {"top_eV": 2.69, "neighbours_at_the_top_Å": "O 1.82, O 1.89, O 1.93, O 2.05, O 2.32", "next_site_eV": 1.91, "neighbours_there_Å": "O 1.80, O 1.85, O 1.90, O 1.91", "guest_moves_Å": 2.7, "film's_largest_move_Å": 1.2, "lesser_sites_passed": 1}, {"top_eV": 2.77, "neighbours_at_the_top_Å": "O 1.80, O 1.81, O 1.86, O 2.17, Sc 2.83", "next_site_eV": 0.63, "neighbours_there_Å": "O 1.78, O 1.83, O 1.88, O 1.93", "guest_moves_Å": 1.5, "film's_largest_move_Å": 1.6}, {"top_eV": 2.08, "neighbours_at_the_top_Å": "O 1.75, O 1.83, O 1.92, O 2.32, O 2.47, Sc 2.47", "next_site_eV": 1.0, "neighbours_there_Å": "O 1.79, O 1.88, O 1.90, O 1.93", "guest_moves_Å": 3.1, "film's_largest_move_Å": 0.5, "lesser_sites_passed": 2}, {"top_eV": 1.37, "neighbours_at_the_top_Å": "O 1.82, O 1.88, O 1.89, O 2.09", "next_site_eV": 0.44, "neighbours_there_Å": "O 1.84, O 1.89, O 1.92, O 2.01, O 2.10", "guest_moves_Å": 1.3, "film's_largest_move_Å": 1.5, "lesser_sites_passed": 1}, {"top_eV": 1.93, "top_is": "a site with next to no barrier beside it", "neighbours_at_the_top_Å": "O 1.77, O 1.85, O 1.88, O 1.97", "next_site_eV": 1.93, "neighbours_there_Å": "O 1.77, O 1.85, O 1.88, O 1.97", "guest_moves_Å": 1.4, "film's_largest_move_Å": 0.6}], "film's_bonds_changed_at_the_end": {"broken": {"Sc–O": 5}, "made": {"Sc–O": 6}}, "lasting_change_in_the_film_eV": 0.99}}}, "doubts": ["Some of these results are doubtful; see the notes after them."], "notes_on_the_results": {"doubts": ["In cell 2 the guest leaves the film damaged, so a lower way probably exists, which may be a collective one."]}, "run_times": ["further relaxations at one charge, in r²SCAN at the searches' cutoff, in our DFT code (106 atoms): 60 s on one H100.", "a stretch of the search for hops, in r²SCAN at the searches' cutoff, in our DFT code, 2 runs (106 atoms): 312 to 408 s each on one H100.", "searches for saddles and their ends with a learned potential, and not DFT, 2 runs (106 atoms): 590 to 614 s each on one shared H100.", "saddles from proposed paths, in r²SCAN at the searches' cutoff, in our DFT code (106 atoms): 95 s on one H100.", "single points in r²SCAN, with the search for lower states, in our DFT code, 4 runs (105 to 106 atoms): 89 to 500 s each on 8 vCPUs (AMD EPYC 9755).", "single points in r²SCAN, then r²SCAN+rVV10, then PBEsol, with the search for lower states, in our DFT code, 3 runs (106 atoms): 138 to 209 s each on 8 vCPUs (AMD EPYC 9755).", "single points in HSE06, then DD-PBE0, with the search for lower states, in our DFT code, 3 runs (106 atoms): 15 to 23 s each on one H100.", "relaxations of the film with the guest taken out, in r²SCAN at the searches' cutoff, in our DFT code (105 atoms): 443 s on 4 vCPUs (AMD EPYC 9755)."]}